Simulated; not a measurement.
{"subject": "A step of wet etching: the B–O bond of [BF₃–OSiH₃]⁻, attacked in water by water, with 3 further water molecules", "context": "The cluster is a free molecule that stands for one site of borosilicate glass, with no lattice to hold it. The etchant is met in rinses and every aqueous bath. Clusters and etchants are crossed systematically, so this needn't be a workable etch, and one step's rate isn't a film's etch rate.", "cluster_smiles": "F[B-:1](F)(F)[O:2][SiH3]", "etchant_smiles": "[OH2:3]", "numbered_atoms": "1 is the centre, 2 leaves it, and 3 or an atom like it attacks. Protons on N, O, S and halogens are free to move, so the names are of the starting forms.", "total_charge": -1, "method": {"search": "A learned potential (OrbMol-v2), with a correction for the solvent that we fitted to DFT, searched at random for the complexes, intermediates and saddles, with protons passing directly or by way of the other molecules. It kept only paths on which the named etchant breaks the named bond, though a water may bind the centre too, and which leave the cluster's other bonds whole. So an attack by another of the molecules, on another bond or on a capping group may be faster. Most of that search ran on a quicker network that we taught to copy the potential, which then refined the lowest. All structures are closed shells, so no path by way of radicals, or of the solid's own electrons and holes, was searched.", "structures_and_vibrations": "B3LYP-D4 in PySCF, in a C-PCM continuum of water with SMD's radii (but at least 2 Å for metals), then converged the lowest candidates, followed each saddle downhill to both its ends by relaxations in short steps, and gave the vibrations, by differences of its forces. Its basis is def2-SVP on H to F, and def2-TZVP on heavier atoms without the main groups' f functions, with diffuse functions on N, chalcogens and halogens. Every structure, vibration and energy here is from DFT or beyond. ", "energies": "Final energies are single points by PySCF, in the def2-TZVPD basis with density fitting, in SMD's continuum of water at 25 °C, with SMD18's radii for Br and I and at least 2 Å for each metal. Elements past Kr have def2's scalar-relativistic core potentials, and there is no other relativity, no spin–orbit coupling and no counterpoise correction. The second continuum is C-PCM, with 1.2 times the van der Waals radii (1.32 Å for H, and at least 2.4 Å for metals) and no surface tensions. The values in a vacuum are on the same structures. There most ions with two or more negative charges don't bind their last electrons, which only the basis holds in. CCSD(T) is a composite estimate of its basis limit in a vacuum, with ωB97M-V's solvation energy added: Hartree–Fock in quadruple zeta, MP2's correlation extrapolated from triple and quadruple zeta (both by PySCF), and Psi4's DLPNO-CCSD(T) less its local MP2 in triple zeta, with its normal cut-offs, but for a tight one on pairs and looser ones on triples. The bases are jun-cc-pV(n+d)Z for H, B to F and Al to Cl, cc-pwCVnZ for the d block, and aug-cc-pwCVnZ less its highest diffuse shell for the heavier p block, with core potentials from Cu on. The d block's outer cores and the heavier p block's d shells are correlated, and other cores are frozen. On 14 small reactions of ours, the local approximation was 0.014 eV (0.6% of their mean size) from canonical CCSD(T) on average, and at most 0.04 eV (3%), and bound every complex a little too weakly.", "charges_and_bond_orders": "Charges, Wiberg's bond orders (both in intrinsic atomic orbitals) and frontier levels are ωB97M-V's in SMD. Atoms are numbered by their lines in that point's own structure, and angles are in degrees.", "free_energies": "A free energy adds to each method's energy the zero-point and thermal terms of a rigid rotor and harmonic oscillator, with Grimme's free-rotor entropy for soft modes, at 1 mol/L. Each state is the lowest arrangement that was found for it, with no symmetry number or entropy of conformers, so values are for one bond. Changes of conformer and of hydrogen bonds, the moves of protons away from an intermediate's centre or within the reactants' and products' complexes, and a metal's uptake of water are all taken to be fast.", "barriers_and_rates": "The barrier is the largest rise in free energy along the path, from the separate reactants, their complex, or any intermediate that is reached before that rise's top. B3LYP-D4, with estimated thermal terms, judges which minima off the path are so reached. But where such a minimum seemed deep enough to raise the barrier, and its way in lay within about 30 kJ/mol of that top, ωB97M-V at 25 °C settles it for all methods. Every method's barrier is along the path that is lowest by ωB97M-V, which needn't be its own lowest. Rates are Eyring's, with no tunnelling or recrossing. The continuum is that of pure water at 25 °C at every temperature, which is a rough stand-in for a hot or concentrated bath, and its own entropy is counted in the energy. Bringing molecules together costs a gas's entropy here, so a barrier from the separate reactants probably grows too fast with temperature, by roughly 15 kJ/mol in 100 K, and these rates give no reliable activation energy."}, "known_errors": "These calculations missed their check against measurements, in every method. On 31 measured rates of molecules in water, ωB97M-V's barriers are 13 kJ/mol (17%) off on average, which is over a hundredfold in rate. It orders 49 of 53 clearly different pairs of molecules' rates rightly, but its differences are about as far off as the measured ones are large. Against 19 etch rates of Si, Ge and their compounds, each taken as one site's barrier, it's 27 kJ/mol (30%) off, and orders only 16 of 21 clear pairs rightly, so it doesn't predict selectivities. Its 22 activation energies are 30 kJ/mol (51%) too low on average. No molecule tested an oxidation, fluoride's attack on Si, or any bond of Si or Ge but Si–O, and nothing tested HfO₂, ZrO₂, a low-k film or any III–V compound but AlN. For four reactions of fluoroborates, ωB97M-V's barriers are 16 kJ/mol (17%) off on average. In our own tests, three new searches in place of the one, with an earlier and less thorough way of following them up, moved 102 barriers by 4 kJ/mol (6%) on average, 13 of them by over 10, and by at most 26. Converging and vibrating the structures again in a triple-zeta basis on every atom moved 21 smaller cases' barriers by 1.2 kJ/mol (1.4%) on average, and by at most 4. The forces leave out the grid's response. Adding it, on a finer grid, moved 34 structures' free energies by 0.3 kJ/mol on average (0.4% of a typical barrier), and by at most 3.", "separate_reactants": {"about": "The zero of every level is the cluster alone at 1 mol/L, and the etchant together with its waters at 13.8 mol/L, which is pure water's 55.3 shared among such clusters, each in the continuum.", "cluster": {"centre": "B2", "centre's_charge": 1.06, "centre's_neighbours": [{"atoms": "B2–O5", "group": "O(Si), which leaves", "length_ang": 1.44, "bond_order": 0.79, "charge": -0.94, "hydrogen_bonds_accepted": 0}, {"atoms": "B2–F1", "group": "F", "length_ang": 1.418, "bond_order": 0.7, "charge": -0.53, "hydrogen_bonds_accepted": 0, "angle_from_the_leaving_atom": 110}, {"atoms": "B2–F3", "group": "F", "length_ang": 1.425, "bond_order": 0.7, "charge": -0.54, "hydrogen_bonds_accepted": 0, "angle_from_the_leaving_atom": 111}, {"atoms": "B2–F4", "group": "F", "length_ang": 1.427, "bond_order": 0.69, "charge": -0.54, "hydrogen_bonds_accepted": 0, "angle_from_the_leaving_atom": 111}], "highest_filled_eV": -10.621, "lowest_empty_eV": 0.88}, "etchant_with_its_waters": {"molecules": "4 H₂O", "highest_filled_eV": -11.552}}, "mechanism": "direct: no adduct of the new group was found to lie on the path", "lowest_path_found": [{"point": "the reactants' complex", "molecules": "BSiH₃OF₃⁻ + 4 H₂O", "free_energy_at_25_C_kJ_per_mol": {"ωB97M-V": 14.0, "PBE0-D3(BJ)": 14.1, "r²SCAN-D4": 9.2, "LC-ωPBE-D3(BJ)": 18.8, "CCSD(T)": 16.3, "ωB97M-V in C-PCM": 17.1}, "energy_without_thermal_terms_by_ωB97M-V_kJ_per_mol": -33.8, "centre": "B2", "centre's_charge": 1.04, "centre's_neighbours": [{"atoms": "B2–O5", "group": "O(Si), which leaves", "length_ang": 1.442, "bond_order": 0.78, "charge": -0.91, "hydrogen_bonds_accepted": 1}, {"atoms": "B2–F1", "group": "F", "length_ang": 1.421, "bond_order": 0.7, "charge": -0.5, "hydrogen_bonds_accepted": 1, "angle_from_the_leaving_atom": 110}, {"atoms": "B2–F3", "group": "F", "length_ang": 1.414, "bond_order": 0.72, "charge": -0.51, "hydrogen_bonds_accepted": 0, "angle_from_the_leaving_atom": 112}, {"atoms": "B2–F4", "group": "F", "length_ang": 1.433, "bond_order": 0.68, "charge": -0.51, "hydrogen_bonds_accepted": 1, "angle_from_the_leaving_atom": 111}]}, {"point": "saddle 1", "what": "Between the two ends of its descents, B2–O10 forms and B2–O5 breaks.", "unstable_mode_per_cm": "244i", "that_mode_mostly_changes": ["B2–O10", "B2–O5"], "free_energy_at_25_C_kJ_per_mol": {"ωB97M-V": 158.0, "PBE0-D3(BJ)": 161.5, "r²SCAN-D4": 147.1, "LC-ωPBE-D3(BJ)": 171.0, "CCSD(T)": 159.4, "ωB97M-V in C-PCM": 163.2}, "energy_without_thermal_terms_by_ωB97M-V_kJ_per_mol": 126.5, "centre": "B2", "centre's_charge": 1.13, "centre's_neighbours": [{"atoms": "B2–O5", "group": "O(Si), which leaves", "length_ang": 2.573, "bond_order": 0.11, "charge": -1.03, "hydrogen_bonds_accepted": 2}, {"atoms": "B2–F1", "group": "F", "length_ang": 1.334, "bond_order": 0.85, "charge": -0.44, "hydrogen_bonds_accepted": 0, "angle_from_the_leaving_atom": 88}, {"atoms": "B2–F3", "group": "F", "length_ang": 1.334, "bond_order": 0.85, "charge": -0.44, "hydrogen_bonds_accepted": 0, "angle_from_the_leaving_atom": 89}, {"atoms": "B2–F4", "group": "F", "length_ang": 1.335, "bond_order": 0.85, "charge": -0.44, "hydrogen_bonds_accepted": 0, "angle_from_the_leaving_atom": 88}, {"atoms": "B2–O10", "group": "OH₂", "length_ang": 2.253, "bond_order": 0.18, "charge": -0.72, "hydrogen_bonds_accepted": 0, "angle_from_the_leaving_atom": 179}]}, {"point": "the products' complex", "molecules": "BHOF₃⁻ + SiH₄O + 3 H₂O", "free_energy_at_25_C_kJ_per_mol": {"ωB97M-V": 25.2, "PBE0-D3(BJ)": 22.0, "r²SCAN-D4": 19.3, "LC-ωPBE-D3(BJ)": 27.4, "CCSD(T)": 27.3, "ωB97M-V in C-PCM": 25.0}, "energy_without_thermal_terms_by_ωB97M-V_kJ_per_mol": -20.7, "centre": "B2", "centre's_charge": 1.06, "centre's_neighbours": [{"atoms": "B2–O5", "group": "OH(Si), which leaves", "length_ang": 3.43, "bond_order": 0, "charge": -0.91, "hydrogen_bonds_accepted": 1}, {"atoms": "B2–F1", "group": "F", "length_ang": 1.42, "bond_order": 0.71, "charge": -0.53, "hydrogen_bonds_accepted": 0}, {"atoms": "B2–F3", "group": "F", "length_ang": 1.443, "bond_order": 0.67, "charge": -0.52, "hydrogen_bonds_accepted": 1}, {"atoms": "B2–F4", "group": "F", "length_ang": 1.415, "bond_order": 0.71, "charge": -0.52, "hydrogen_bonds_accepted": 0}, {"atoms": "B2–O7", "group": "OH", "length_ang": 1.436, "bond_order": 0.81, "charge": -0.79, "hydrogen_bonds_accepted": 1}]}], "barrier": {"at_25_C_kJ_per_mol": {"ωB97M-V": 158.0, "PBE0-D3(BJ)": 161.5, "r²SCAN-D4": 147.1, "LC-ωPBE-D3(BJ)": 171.0, "CCSD(T)": 159.4, "ωB97M-V in C-PCM": 163.2}, "range_over_the_methods_kJ_per_mol": 23.9, "that_range_as_percent_of_ωB97M-V's_barrier": 15, "by_ωB97M-V_it_runs": "from the separate reactants to saddle 1", "its_parts_by_ωB97M-V_kJ_per_mol": {"energy_in_a_vacuum": 112.6, "the_continuum": 13.9, "zero_point_energy": -4.1, "thermal_enthalpy": 5.4, "minus_T_times_entropy": 30.2}, "the_same_rise_by_the_structures'_B3LYP-D4_kJ_per_mol": 163.7}, "rates": [{"celsius": 25, "barrier_by_ωB97M-V_kJ_per_mol": 158.0, "log10_of_the_rate_per_second_in_pure_water": {"ωB97M-V": -14.9, "PBE0-D3(BJ)": -15.5, "r²SCAN-D4": -13.0, "LC-ωPBE-D3(BJ)": -17.2, "CCSD(T)": -15.1, "ωB97M-V in C-PCM": -15.8}}, {"celsius": 80, "barrier_by_ωB97M-V_kJ_per_mol": 164.8, "log10_of_the_rate_per_second_in_pure_water": {"ωB97M-V": -11.5, "PBE0-D3(BJ)": -12.0, "r²SCAN-D4": -9.9, "LC-ωPBE-D3(BJ)": -13.4, "CCSD(T)": -11.7, "ωB97M-V in C-PCM": -12.3}}, {"celsius": 160, "barrier_by_ωB97M-V_kJ_per_mol": 174.9, "log10_of_the_rate_per_second_in_pure_water": {"ωB97M-V": -8.1, "PBE0-D3(BJ)": -8.5, "r²SCAN-D4": -6.8, "LC-ωPBE-D3(BJ)": -9.7, "CCSD(T)": -8.3, "ωB97M-V in C-PCM": -8.8}}], "another_path": {"mechanism": "dissociative: the bond breaks before the new group binds", "points": ["the reactants' complex", {"point": "held point 1", "what": "No lower saddle was found for this part, in which B2–O5 breaks. In its place this is the structure relaxed with B2–O5 held apart, from which DFT falls to the bonded side when it's let go.", "force_left_on_that_bond_eV_per_ang": 0.13, "free_energy_at_25_C_kJ_per_mol": {"ωB97M-V": 164.0, "PBE0-D3(BJ)": 161.9, "r²SCAN-D4": 151.6, "LC-ωPBE-D3(BJ)": 172.8, "CCSD(T)": 162.5, "ωB97M-V in C-PCM": 175.4}, "energy_without_thermal_terms_by_ωB97M-V_kJ_per_mol": 127.2, "note": "By ωB97M-V, with the thermal terms, it lies under a neighbouring minimum, and so is no barrier from that side.", "centre": "B2", "centre's_charge": 1.23, "centre's_neighbours": [{"atoms": "B2–O5", "group": "O(Si), which leaves", "length_ang": 3.096, "bond_order": 0.04, "charge": -1.04, "hydrogen_bonds_accepted": 3}, {"atoms": "B2–F1", "group": "F", "length_ang": 1.32, "bond_order": 0.89, "charge": -0.42, "hydrogen_bonds_accepted": 0, "angle_from_the_leaving_atom": 85}, {"atoms": "B2–F3", "group": "F", "length_ang": 1.319, "bond_order": 0.9, "charge": -0.42, "hydrogen_bonds_accepted": 0, "angle_from_the_leaving_atom": 96}, {"atoms": "B2–F4", "group": "F", "length_ang": 1.32, "bond_order": 0.89, "charge": -0.42, "hydrogen_bonds_accepted": 0, "angle_from_the_leaving_atom": 91}]}, {"point": "intermediate 1", "what": "an intermediate with the bond broken and nothing in its place", "molecules": "BF₃ + SiH₃O⁻ + 4 H₂O", "free_energy_at_25_C_kJ_per_mol": {"ωB97M-V": 164.4, "PBE0-D3(BJ)": 158.9, "r²SCAN-D4": 153.2, "LC-ωPBE-D3(BJ)": 171.5, "CCSD(T)": 162.3, "ωB97M-V in C-PCM": 173.7}, "energy_without_thermal_terms_by_ωB97M-V_kJ_per_mol": 136.6, "centre": "B2", "centre's_charge": 1.23, "centre's_neighbours": [{"atoms": "B2–O5", "group": "O(Si), which leaves", "length_ang": 3.8, "bond_order": 0, "charge": -1.04, "hydrogen_bonds_accepted": 3}, {"atoms": "B2–F1", "group": "F", "length_ang": 1.323, "bond_order": 0.88, "charge": -0.43, "hydrogen_bonds_accepted": 0, "angle_from_the_leaving_atom": 88}, {"atoms": "B2–F3", "group": "F", "length_ang": 1.322, "bond_order": 0.89, "charge": -0.43, "hydrogen_bonds_accepted": 0, "angle_from_the_leaving_atom": 127}, {"atoms": "B2–F4", "group": "F", "length_ang": 1.321, "bond_order": 0.89, "charge": -0.42, "hydrogen_bonds_accepted": 0, "angle_from_the_leaving_atom": 61}]}, {"point": "held point 2", "what": "No lower saddle was found for this part, in which B2–O10 forms and H21 moves from O10 to O5. In its place this is the structure relaxed with B2–O10 held apart, from which DFT falls to the bonded side when it's let go.", "force_left_on_that_bond_eV_per_ang": 0.15, "free_energy_at_25_C_kJ_per_mol": {"ωB97M-V": 166.1, "PBE0-D3(BJ)": 162.1, "r²SCAN-D4": 153.8, "LC-ωPBE-D3(BJ)": 174.1, "CCSD(T)": 164.4, "ωB97M-V in C-PCM": 173.4}, "energy_without_thermal_terms_by_ωB97M-V_kJ_per_mol": 132.9, "centre": "B2", "centre's_charge": 1.25, "centre's_neighbours": [{"atoms": "B2–O5", "group": "O(Si), which leaves", "length_ang": 3.958, "bond_order": 0, "charge": -1.04, "hydrogen_bonds_accepted": 3}, {"atoms": "B2–F1", "group": "F", "length_ang": 1.319, "bond_order": 0.89, "charge": -0.43, "hydrogen_bonds_accepted": 0, "angle_from_the_leaving_atom": 94}, {"atoms": "B2–F3", "group": "F", "length_ang": 1.319, "bond_order": 0.89, "charge": -0.42, "hydrogen_bonds_accepted": 0, "angle_from_the_leaving_atom": 57}, {"atoms": "B2–F4", "group": "F", "length_ang": 1.32, "bond_order": 0.89, "charge": -0.43, "hydrogen_bonds_accepted": 0, "angle_from_the_leaving_atom": 120}, {"atoms": "B2–O10", "group": "OH₂", "length_ang": 3.095, "bond_order": 0.04, "charge": -0.8, "hydrogen_bonds_accepted": 1, "angle_from_the_leaving_atom": 41}]}, "the products' complex"], "barrier_at_25_C_kJ_per_mol": {"ωB97M-V": 166.1, "PBE0-D3(BJ)": 162.1, "r²SCAN-D4": 153.8, "LC-ωPBE-D3(BJ)": 174.1, "CCSD(T)": 164.4, "ωB97M-V in C-PCM": 175.4}}, "net_reaction": {"about": "That bond's reaction with the neutral reagent, between separate molecules in the continuum with no explicit water, each at 1 mol/L but for water, which is pure. Against eight measured equilibria, ωB97M-V's net reactions are 28 kJ/mol (109%) too favourable for the four in which HF replaces a borate's OH, and 6 (47%) off on average for the rest.", "smiles": "F[B-](F)(F)O[SiH3] + O >> O[B-](F)(F)F + O[SiH3]", "free_energy_at_25_C_kJ_per_mol": {"ωB97M-V": 2.9, "PBE0-D3(BJ)": 1.7, "r²SCAN-D4": 3.6, "LC-ωPBE-D3(BJ)": 2.0, "CCSD(T)": 3.3, "ωB97M-V in C-PCM": 5.2}, "energy_without_thermal_terms_by_ωB97M-V_kJ_per_mol": 17.3}, "starts_in_the_search": 8684, "series": ["B⁻–OSiH₃, with OH or F on the centre, in which what changes is the number of F groups on the centre", "[BF₃–OSiH₃]⁻ with each etchant"], "structures_ang": {"the separate cluster": ["F 1.188 2.254 0.583", "B 0.129 1.329 0.396", "F -0.932 1.999 -0.279", "F -0.358 0.935 1.679", "O 0.596 0.196 -0.359", "Si -0.020 -1.318 -0.469", "H 0.106 -2.059 0.814", "H -1.457 -1.297 -0.852", "H 0.748 -2.039 -1.512"], "the reactants' complex": ["F 2.341 -0.795 0.472", "B 1.263 -0.738 1.396", "F 1.607 -1.495 2.539", "F 1.109 0.626 1.810", "O 0.057 -1.227 0.773", "Si -1.407 -1.553 1.454", "O 2.059 1.045 -1.732", "O -1.911 1.236 -1.473", "O -0.099 -0.776 -1.991", "O 0.217 2.457 -0.163", "H -2.350 -1.812 0.342", "H -1.338 -2.750 2.329", "H -1.891 -0.402 2.259", "H 2.387 0.453 -1.032", "H 1.454 1.654 -1.245", "H -1.357 0.452 -1.711", "H -2.615 0.887 -0.906", "H -0.016 -1.040 -1.048", "H 0.665 -0.169 -2.110", "H -0.600 2.069 -0.557", "H 0.425 1.879 0.594"], "saddle 1": ["F 1.268 -0.814 0.761", "B 1.292 0.520 0.773", "F 1.846 1.183 -0.244", "F 0.644 1.187 1.731", "O -0.919 0.482 -0.542", "Si -1.604 1.926 -0.704", "O -1.991 -1.392 0.904", "O -0.811 -3.189 -0.915", "O 0.037 -0.988 -2.451", "O 3.248 0.532 1.892", "H -2.385 2.069 -1.976", "H -2.569 2.235 0.401", "H -0.621 3.055 -0.711", "H -1.582 -0.624 0.382", "H -1.554 -1.373 1.768", "H -1.246 -2.661 -0.209", "H -0.453 -2.498 -1.517", "H 0.997 -0.863 -2.446", "H -0.315 -0.363 -1.731", "H 3.555 1.438 2.060", "H 3.164 0.139 2.775"], "the products' complex": ["F 0.946 -1.793 2.876", "B 0.101 -1.170 1.918", "F -0.047 -2.100 0.824", "F -1.180 -0.972 2.486", "O -1.039 1.345 -0.116", "Si -2.642 1.368 0.290", "O 0.615 0.097 1.480", "O -0.138 0.553 -2.584", "O 1.319 -1.582 -1.590", "O 3.001 -0.210 0.091", "H -3.259 0.023 0.172", "H -3.302 2.290 -0.664", "H -2.836 1.863 1.677", "H 1.498 0.024 1.049", "H -0.393 0.871 0.501", "H -0.477 0.904 -1.725", "H 0.437 1.252 -2.931", "H 0.784 -1.846 -0.817", "H 0.807 -0.842 -1.997", "H 3.296 0.617 -0.320", "H 2.507 -0.691 -0.619"], "held point 1": ["F -1.822 2.278 0.748", "B -1.007 1.760 1.648", "F 0.260 2.128 1.684", "F -1.477 0.923 2.553", "O -0.619 -0.539 -0.389", "Si -2.168 -0.898 -0.642", "O 1.051 -1.157 1.549", "O 0.769 1.421 -1.467", "O 1.290 -1.919 -1.739", "O 2.908 0.178 -0.101", "H -2.352 -2.234 -1.292", "H -2.971 -0.940 0.620", "H -2.851 0.092 -1.533", "H 0.337 -0.933 0.877", "H 0.798 -0.693 2.360", "H 0.164 0.727 -1.063", "H 0.469 2.267 -1.104", "H 0.541 -1.455 -1.276", "H 2.071 -1.444 -1.408", "H 2.357 -0.280 0.572", "H 2.251 0.716 -0.597"], "intermediate 1": ["F -1.169 2.522 -1.530", "B -1.470 1.431 -2.217", "F -2.637 1.343 -2.831", "F -0.556 0.496 -2.398", "O -0.314 -0.611 0.773", "Si -1.893 -0.686 0.487", "O 0.998 1.688 0.713", "O 0.725 -1.277 3.124", "O 1.368 -1.835 -0.851", "O 2.859 0.537 -1.051", "H -2.367 0.461 -0.363", "H -2.728 -0.617 1.724", "H -2.305 -1.917 -0.253", "H 0.442 2.326 0.242", "H 0.320 -1.018 2.246", "H 1.053 -0.446 3.497", "H 0.711 -1.407 -0.220", "H 0.456 0.843 0.742", "H 1.798 -2.532 -0.334", "H 2.274 1.051 -0.450", "H 2.435 -0.351 -1.050"], "held point 2": ["F 1.158 -1.501 2.481", "B 0.715 -2.404 1.628", "F -0.553 -2.408 1.265", "F 1.535 -3.330 1.166", "O -0.840 0.276 -0.835", "Si -2.047 -0.565 -1.488", "O 1.882 1.771 0.973", "O 0.207 2.671 -1.404", "O -0.800 1.182 1.632", "O 1.646 -0.517 -0.642", "H -3.173 -0.804 -0.529", "H -1.620 -1.917 -1.968", "H -2.657 0.117 -2.673", "H 1.983 0.987 0.388", "H 0.981 1.639 1.345", "H -0.249 1.794 -1.272", "H 0.876 2.663 -0.697", "H -0.877 0.790 0.707", "H -0.865 0.425 2.233", "H 2.022 -0.604 -1.529", "H 0.678 -0.264 -0.780"]}, "run_times": ["search by a learned potential (OrbMol-v2) plus a model of solvation, 2 runs (12 to 21 atoms): 287 to 975 s each on 16 vCPUs (AMD EPYC, Intel Xeon).", "convergence of saddles, with the descents to their ends, by B3LYP-D4 in C-PCM water, in PySCF, 3 runs (21 atoms): 436 to 923 s each on 8 vCPUs (AMD EPYC, Intel Xeon).", "relaxation of the lowest candidates by B3LYP-D4 in C-PCM water, in PySCF, 3 runs (21 atoms): 257 to 416 s each on 8 vCPUs (AMD EPYC, Intel Xeon).", "vibrations by B3LYP-D4 in C-PCM water, in PySCF, 6 runs (21 atoms): 289 to 497 s each on 16 vCPUs (AMD EPYC, Intel Xeon).", "search by a learned potential (OrbMol-v2) plus a model of solvation, 4 runs (3 to 9 atoms): 10 to 36 s each on 4 vCPUs (AMD EPYC).", "relaxation of the lowest candidates by B3LYP-D4 in C-PCM water, in PySCF, 5 runs (3 to 12 atoms): 17 to 159 s each on 4 vCPUs (AMD EPYC, Intel Xeon).", "vibrations by B3LYP-D4 in C-PCM water, in PySCF, 5 runs (3 to 12 atoms): 7 to 235 s each on 4 vCPUs (AMD EPYC, Intel Xeon).", "def2-TZVPD single points in PySCF, in four functionals in SMD water, and in ωB97M-V also in C-PCM and a vacuum, 11 runs (3 to 21 atoms): 18 to 516 s each on 4 vCPUs (AMD EPYC, Intel Xeon)."]}